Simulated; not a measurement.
{"formula": "SrMgPt2Zn2", "space_group": "P-3m1", "property": "optical response and colour of a metal", "method": {"name": "r²SCAN", "program": "dft", "known_error": "In our tests on 21 metals, its reflectance near 633 nm missed the measured one by 4 percentage points in the median, but by 19 to 28 in copper, TiN and AuAl₂, and in an earlier test by 38 in VN."}, "notes": ["The spectrum is that of independent particles, without local fields or spin–orbit coupling. The free electrons' damping isn't calculated, but taken as 0.1 eV. The transitions between bands are smeared by 0.1 eV, and their lifetimes, which would smooth peaks and dips, are left out.", "The lowest plasmon is taken as the first energy at which ε₁ rises through zero with an ε₂ under 2, or under 5 if that zero is sharp. The strongest peak of energy loss can lie far higher."], "structure": {"cell": {"a": 4.371, "c": 7.2}, "sites": [["Sr", "1a", 0, 0, 0], ["Mg", "1b", 0, 0, 0.5], ["Pt", "2d", "1/3", "2/3", 0.3072], ["Zn", "2d", "1/3", "2/3", 0.6815]], "relaxed_in": "r²SCAN", "starting_structure": "a calculated one from the Alexandria database"}, "values": {"unscreened_plasma_energy_of_free_electrons_eV": 5.21, "least_unscreened_plasma_energy_over_polarisations_eV": 3.77, "polarisation_of_plasmon_and_onset": "across c", "lowest_plasmon_eV": 6.87, "interband_onset_eV": null, "reflectance_percent": {"450 nm": 52, "550 nm": 63, "633 nm": 57, "650 nm": 59}, "permittivity_at_633_nm": {"ε1": -4.6, "ε2": 11}, "dip_in_reflectance": {"wavelength_nm": 620, "reflectance_percent": 56}, "interband_ε2": {"0.5 eV": 52, "0.75 eV": 50, "1 eV": 39, "1.25 eV": 22, "1.5 eV": 11, "2 eV": 11, "3 eV": 12, "5 eV": 3.8}, "plasmonic_quality_−ε1/ε2_at_633_nm": 0.42, "colour_CIELAB": {"L*": 82, "a*": -5, "b*": 6, "C*": 8}, "sunlight_absorbed_by_an_opaque_piece_percent": 36, "daylight_through_a_10_nm_film_percent": 30, "width_of_hyperbolic_range_eV": 0.0, "absorption_of_a_small_sphere_in_water_um2_per_um3": {"400 to 700 nm": 21, "700 to 1350 nm": 5.6}, "mean_interband_ε2_from_800_to_2500_nm": 36}, "ground_state": {"method": "r²SCAN", "program": "dft", "energy_above_hull_meV_per_atom": 0, "magnetic_order": "none"}, "notes_on_the_results": {"notes": ["A reflectance is a flat surface's at normal incidence, and the colour is that of its mirror reflection in daylight. They and ε are means over polarisations. The film is free-standing, and the sunlight is AM1.5G. The sphere is far smaller than the wavelength, and a value for a range is a mean over photon energy. The dip is the lowest clear local minimum from 390 to 750 nm, and its place is only rough.", "The crystal is so anisotropic that the film is calculated from the whole tensor of ε, and not from its mean. The film's value is the daylight that passes through flat grains which are much wider than the wavelength, averaged over all their orientations, for unpolarised light that falls face on. A single crystal 10 nm thick would pass 28 to 34%, depending on its orientation. A film whose grains are far smaller than its thickness would pass 31%, by Bruggeman's effective medium. We haven't tested either model of the grains against a measured film, and grains of a size between them can give a value outside both.", "The free electrons' plasma energy is 5.21 eV (5.8 across c and 3.8 along c). The plasmon is given for light polarised across c, where the crystal conducts best. With the transitions between bands, the lowest plasmon lies at 6.87 eV, where that polarisation's ε₁ rises through zero and ε₂, with the free electrons' part, is 1.6. By axis, the lowest plasmons are: 6.87 eV across c and none under 8 eV (a zero at 1.29 eV is too damped) along c.", "Up to 8 eV, the mean ε₂ of the transitions between bands has local peaks of 63 at 0.6 eV and 13 at 2.9 eV. For light polarised across c, the ε₂ of the transitions between bands is already over 1 at 0.3 eV, the lowest energy that is looked at, so no onset is given. A clear window, in which it stays under 1 just above the plasmon, is looked for only where the plasmon lies under 5 eV.", "At 633 nm, by axis, ε is −11 + 12i across c and 8.3 + 9.1i along c. Depending on the polarisation, it reflects 68% across c and 35% along c, a contrast of 34 points by the unrounded values.", "The absorption of a small sphere of it in water has no strong, clear peak between 0.5 and 5 eV, but rises to 105 μm² per μm³ by 5 eV. The sphere's plasmon needs ε₁ near −3.5 and a small ε₂.", "From 1.30 eV to 2.87 eV, ε₁ is negative for one polarisation and positive for another, and that is the widest of several such stretches. But to count as hyperbolic it has to be larger in size than ε₂ in both, and no such range is 0.05 eV wide. Within that stretch it comes nearest at 1.96 eV, where ε is −11 + 12i across c and 8.3 + 9.1i along c."]}, "run_times": {"this_property": ["r²SCAN single point with independent-particle optics (6 atoms, 600 k-points, 92 bands, k·p interpolation between the k-points): 58 s on 4 vCPUs (AMD EPYC)."]}}